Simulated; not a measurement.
{"formula": "CaAlSi", "space_group": "P-6m2", "property": "shifts of the vibrations at Γ with pressure", "method": {"name": "harmonic modes at Γ, from force constants by perturbation theory in r²SCAN, in cells with 2% less and more volume, with the shape and atoms relaxed", "program": "The DFT code, with our own scripts for the modes and their slopes", "known_error": "In our only test on a metal, Sb, the slope was nearly twice the measured one, while in 14 insulators without moments, half of 62 measured slopes, all under 10 cm⁻¹ per GPa, were met within 0.4."}, "notes": ["A Grüneisen parameter is −d ln ν/d ln V, and a slope is that times the frequency over the bulk modulus, both at zero pressure and 0 K.", "Under 50 cm⁻¹ neither a Grüneisen parameter nor a slope counts as a value, since a small error in the forces can change them much.", "In our tests, two codes' Grüneisen parameters differed by up to 0.15 for lines above 170 cm⁻¹, and mostly by up to 0.4 for those from 90 to 150, and none under 90 was compared. For a line near 90 cm⁻¹ that pressure softens fast, they were −5.9 and −4.4.", "In our tests on 20 non-magnetic metals in r²SCAN, 1.5 times the k-points along each axis changed the highest line's Grüneisen parameter by 3% or less in 18, and by 10 and 14% in the other two.", "The k-points can move a metal's low modes far: in our tests a denser mesh raised one by half in one metal, and made a large imaginary one real in another."], "caution": "Some of these results are doubtful; see the notes after them.", "values": {"highest_mode_slope_cm-1_per_GPa": 6.2, "highest_mode_gruneisen_parameter": 0.71, "least_gruneisen_parameter_of_modes_from_50_cm-1": 0.7, "modes": [{"frequency_cm-1": 17, "symmetry": "A2″", "allowed_in": "infrared", "gruneisen_parameter": null, "slope_cm-1_per_GPa": null, "kinetic_energy_and_motion": "Al 79%"}, {"frequency_cm-1": 60, "symmetry": "E′", "allowed_in": "Raman and infrared", "gruneisen_parameter": 2.2, "slope_cm-1_per_GPa": 2.5, "kinetic_energy_and_motion": "Ca 39%, Al 31%, Si 30%"}, {"frequency_cm-1": 66, "symmetry": "E″", "allowed_in": "Raman", "gruneisen_parameter": 2.2, "slope_cm-1_per_GPa": 2.8, "kinetic_energy_and_motion": "Ca 42%, Si 31%, Al 28%"}, {"frequency_cm-1": 73, "symmetry": "A1′", "allowed_in": "Raman", "gruneisen_parameter": 1.9, "slope_cm-1_per_GPa": 2.7, "kinetic_energy_and_motion": "Ca 38%, Al 37%, Si 24%"}, {"frequency_cm-1": 78, "symmetry": "A2″", "allowed_in": "infrared", "gruneisen_parameter": 1.8, "slope_cm-1_per_GPa": 2.7, "kinetic_energy_and_motion": "Al 38%, Ca 34%, Si 28%"}, {"frequency_cm-1": 95, "symmetry": "A1′", "allowed_in": "Raman", "gruneisen_parameter": 0.9, "slope_cm-1_per_GPa": 1.6, "kinetic_energy_and_motion": "Al 87%"}, {"frequency_cm-1": 115, "symmetry": "A1′", "allowed_in": "Raman", "gruneisen_parameter": 1.4, "slope_cm-1_per_GPa": 3.1, "kinetic_energy_and_motion": "Si 63%, Al 36%"}, {"frequency_cm-1": 117, "symmetry": "E′", "allowed_in": "Raman and infrared", "gruneisen_parameter": 2.1, "slope_cm-1_per_GPa": 4.6, "kinetic_energy_and_motion": "Si 38%, Al 34%, Ca 28%"}, {"frequency_cm-1": 120, "symmetry": "E″", "allowed_in": "Raman", "gruneisen_parameter": 2.3, "slope_cm-1_per_GPa": 5.2, "kinetic_energy_and_motion": "Si 36%, Al 33%, Ca 31%"}, {"frequency_cm-1": 127, "symmetry": "A2″", "allowed_in": "infrared", "gruneisen_parameter": 1.8, "slope_cm-1_per_GPa": 4.5, "kinetic_energy_and_motion": "Si 68%, Al 25%"}, {"frequency_cm-1": 140, "symmetry": "A2″", "allowed_in": "infrared", "gruneisen_parameter": 1.4, "slope_cm-1_per_GPa": 3.8, "kinetic_energy_and_motion": "Si 48%, Al 39%"}, {"frequency_cm-1": 148, "symmetry": "A1′", "allowed_in": "Raman", "gruneisen_parameter": 2.0, "slope_cm-1_per_GPa": 5.5, "kinetic_energy_and_motion": "Si 82%, Ca 16%"}, {"frequency_cm-1": 160, "symmetry": "A2″", "allowed_in": "infrared", "gruneisen_parameter": 1.9, "slope_cm-1_per_GPa": 5.7, "kinetic_energy_and_motion": "Si 80%, Al 18%"}, {"frequency_cm-1": 164, "symmetry": "E′", "allowed_in": "Raman and infrared", "gruneisen_parameter": 2.1, "slope_cm-1_per_GPa": 6.7, "kinetic_energy_and_motion": "Ca 70%, Si 15%"}, {"frequency_cm-1": 166, "symmetry": "E″", "allowed_in": "Raman", "gruneisen_parameter": 2.1, "slope_cm-1_per_GPa": 6.7, "kinetic_energy_and_motion": "Ca 68%, Si 17%"}, {"frequency_cm-1": 186, "symmetry": "E″", "allowed_in": "Raman", "gruneisen_parameter": 2.04, "slope_cm-1_per_GPa": 7.3, "kinetic_energy_and_motion": "Ca 59%, Si 22%, Al 18%"}, {"frequency_cm-1": 192, "symmetry": "A1′", "allowed_in": "Raman", "gruneisen_parameter": 2.15, "slope_cm-1_per_GPa": 7.9, "kinetic_energy_and_motion": "Ca 80%"}, {"frequency_cm-1": 196, "symmetry": "A2″", "allowed_in": "infrared", "gruneisen_parameter": 2.09, "slope_cm-1_per_GPa": 7.8, "kinetic_energy_and_motion": "Ca 79%"}, {"frequency_cm-1": 196, "symmetry": "E′", "allowed_in": "Raman and infrared", "gruneisen_parameter": 2.09, "slope_cm-1_per_GPa": 7.8, "kinetic_energy_and_motion": "Ca 60%, Si 23%, Al 17%"}, {"frequency_cm-1": 204, "symmetry": "E′", "allowed_in": "Raman and infrared", "gruneisen_parameter": 2.28, "slope_cm-1_per_GPa": 8.9, "kinetic_energy_and_motion": "Ca 61%, Si 24%, Al 16%"}, {"frequency_cm-1": 214, "symmetry": "A1′", "allowed_in": "Raman", "gruneisen_parameter": 1.81, "slope_cm-1_per_GPa": 7.4, "kinetic_energy_and_motion": "Ca 59%, Al 29%"}, {"frequency_cm-1": 215, "symmetry": "A2″", "allowed_in": "infrared", "gruneisen_parameter": 1.86, "slope_cm-1_per_GPa": 7.7, "kinetic_energy_and_motion": "Ca 60%, Al 28%"}, {"frequency_cm-1": 222, "symmetry": "A2″", "allowed_in": "infrared", "gruneisen_parameter": 1.63, "slope_cm-1_per_GPa": 6.9, "kinetic_energy_and_motion": "Ca 56%, Al 36%"}, {"frequency_cm-1": 436, "symmetry": "E″", "allowed_in": "Raman", "gruneisen_parameter": 0.7, "slope_cm-1_per_GPa": 5.8, "kinetic_energy_and_motion": "Al 53%, Si 47%; stretches Al–Si"}, {"frequency_cm-1": 437, "symmetry": "E′", "allowed_in": "Raman and infrared", "gruneisen_parameter": 0.7, "slope_cm-1_per_GPa": 5.8, "kinetic_energy_and_motion": "Al 54%, Si 46%; stretches Al–Si"}, {"frequency_cm-1": 444, "symmetry": "E″", "allowed_in": "Raman", "gruneisen_parameter": 0.71, "slope_cm-1_per_GPa": 6.0, "kinetic_energy_and_motion": "Al 53%, Si 47%; stretches Al–Si"}, {"frequency_cm-1": 444, "symmetry": "E′", "allowed_in": "Raman and infrared", "gruneisen_parameter": 0.7, "slope_cm-1_per_GPa": 6.0, "kinetic_energy_and_motion": "Al 53%, Si 47%; stretches Al–Si"}, {"frequency_cm-1": 456, "symmetry": "E′", "allowed_in": "Raman and infrared", "gruneisen_parameter": 0.71, "slope_cm-1_per_GPa": 6.2, "kinetic_energy_and_motion": "Al 53%, Si 47%; stretches Al–Si"}], "bulk_modulus_GPa": 52, "percent_change_of_axes_for_1_percent_of_volume": {"a": 0.16, "c": 0.68}}, "structure": {"cell": {"a": 4.191, "c": 21.903}, "sites": [["Ca", "1a", 0, 0, 0], ["Ca", "2g", 0, 0, 0.1988], ["Ca", "2g", 0, 0, 0.4006], ["Al", "1d", "1/3", "2/3", 0.5], ["Al", "2h", "1/3", "2/3", 0.307], ["Al", "2i", "2/3", "1/3", 0.0882], ["Si", "1f", "2/3", "1/3", 0.5], ["Si", "2h", "1/3", "2/3", 0.1065], ["Si", "2i", "2/3", "1/3", 0.2937]], "relaxed_in": "r²SCAN", "starting_structure": "a calculated one from the Materials Project"}, "ground_state": {"method": "r²SCAN", "program": "dft", "energy_above_hull_meV_per_atom": 0, "magnetic_order": "none"}, "notes_on_the_results": {"notes": ["In frozen waves, with the same functional and other k-points, the mode nearest to the one at 17 cm⁻¹ lies at 39, so that frequency is doubtful.", "The line at 17 cm⁻¹ moves too unevenly on the two sides to have a single slope. Squeezing and stretching give Grüneisen parameters of 2.11 and 13.65. Any other figure for such a line is the mean of the two sides', and counts as no value.", "If it's really a metal, free electrons largely hide the infrared lines.", "The lowest frequency is too near zero to tell whether the crystal would distort, since for such a vibration a real one under 20 cm⁻¹ can't be told from an imaginary one.", "A separate calculation of its harmonic spectrum, by frozen waves, found no imaginary mode at its own wavevectors."]}, "run_times": {"this_property": ["r²SCAN relaxation in a fixed cell, 5 runs (15 atoms, 432 k-points): from 19 s (3 steps) to 36 s (4 steps) on 16 vCPUs, summing to 2.1 min.", "r²SCAN DFPT Γ-point phonons with their ground state, 3 runs (15 atoms, 432 k-points): 5.8 to 13 min each on 16 vCPUs, summing to 24 min.", "Together these used 7.1 vCPU-hours."]}}